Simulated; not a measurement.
{"material": "P6₃/mmc AuSn(10-11) on P-6m2 MoP(10-10)", "family": "joints between two conductors", "design": {"substrate": "MoP", "film": "AuSn", "fit": 1}, "method": "One abrupt interface between two stoichiometric slabs in vacuum, at 0 K, with the film strained to the substrate. Indices are on the axes of each space group's standard setting. Each crystal was relaxed beforehand in r²SCAN+rVV10 in VASP. The learned potential PET-MAD ranked its faces and endings, and with D3 chose the arrangement, and but for magnetic metals and some other magnets set the film's thinning and inner displacements and each slab's far face, which DFT holds as they are. r²SCAN+rVV10 in our DFT code (PAW, 480 eV, dipole correction) relaxed up to 6 Å on each side of the interface, and the same atoms of each slab alone, for up to three pairs of endings. The values are those of the pair with the highest work of separation less the cost of its two cuts, which is the potential's less what the bare slabs gain in DFT.", "check_against_measurements": {"summary": "The works were compared with published values for 30 pairs. The 6 pairs of solid elements, whose values rest on estimated surface energies, were 0.27 J/m² off (root mean square), but the 24 of a metal on a carbide, nitride or boride, mostly measured as liquid drops and then raised by 28% (the median by which the solid metals' calculated surface energies exceed their liquids' measured surface tensions), were 1.3 J/m² too high on average, and their differences hardly beat predicting none (1.15 against 1.26 J/m²). The work functions of 41 faces, nearly all of elements, were 0.31 eV off, and 0.11 eV too low on average. Works between other compounds, and the distance, are unchecked. About a fifth of the library was added after this comparison: most of its magnets, ordered alloys and semimetals, every crystal of over 24 atoms, and those with Pr, Nd or a noble gas.", "properties": {"work of separation": {"bar": "missed, with an error in a change of 1.18 J/m², against a bar of 0.45 and 1.44 for predicting no change", "least_change_taken_as_resolved": "1.45 J/m²"}, "contact potential": {"bar": "missed, with an error in a change of 0.41 eV, against a bar of 0.30 and 0.82 for predicting no change", "least_change_taken_as_resolved": "0.45 eV"}}}, "warnings": ["Nothing tests how far the two crystals would react in time, or whether this interface could be grown. Other faces, endings or oxygen contents can give very different values."], "caution": "Some of these results are doubtful; see the notes after them.", "substrate": {"formula": "MoP", "space_group": "P-6m2", "lattice_lengths_A": [3.229, 3.229, 3.18], "face": "(10-10)", "cells_in_the_ending": 1, "outer_planes_before_relaxing": "P, Mo at 0.9 Å, P at 2.8 Å", "on_the_relaxed_bare_face": "each element's outermost atom lies at a depth of 0.0 Å for P and 1.0 Å for Mo", "bare_work_function_eV": 5.42}, "film": {"formula": "AuSn", "space_group": "P6_3/mmc", "lattice_lengths_A": [4.334, 4.334, 5.586], "face": "(10-11)", "cells_in_the_ending": 1, "outer_planes_before_relaxing": "AuSn, Sn at 0.5 Å, Au at 1.8 Å", "on_the_relaxed_bare_face": "each element's outermost atom lies at a depth of 0.0 Å for Sn and 0.5 Å for Au", "note": "The lattice lengths are the unstrained crystal's, and the bare levels the strained film's.", "bare_work_function_eV": 4.33}, "fit": "1 cell of AuSn(10-11) on 3 of MoP(10-10), with [1-210] along [1-213], in 30.8 Å² and 46 atoms; the film is strained by +4.7% and +0.9% in the plane and −3.3% along its normal", "values": {"work_of_separation_J_per_m2": 1.68, "shortest_distance_across_A": 2.47, "contact_potential_eV": -1.08}, "standard_errors": {}, "definitions": {"work_of_separation_J_per_m2": "The energy to part the interface into two relaxed slabs, with the film still strained.", "shortest_distance_across_A": "The shortest distance between an atom of the substrate and one of the film.", "contact_potential_eV": "The film's work function less the substrate's, on the bare faces that join."}, "search": ["the learned potential PET-MAD, with D3's dispersion, relaxed 32 placings of 2 pairs of endings, and has a work of separation of 2.02 J/m² for this one", "MoP ends, before relaxing and in one cell of its face, in P, Mo at 0.9 Å, P at 2.8 Å", "AuSn ends, before relaxing and in one cell of its face, in AuSn, Sn at 0.5 Å, Au at 1.8 Å"], "other_endings": ["in the same DFT with AuSn ending in Au, AuSn at 1.4 Å, Sn at 1.8 Å, which ranks 0.19 J/m² behind: contact potential −0.78 eV and work of separation 1.48 J/m², with a bare work function of 4.64 eV for AuSn and Au–P nearest across (its joined cell's furthest atom, of Au, moved 0.75 Å)"], "bonding": "shortest distance across 2.47 Å (Au–P, the film's atom first); contacts within 1.17 times their covalent radii and 0.7 Å of both atoms' shortest: Au–P 3.2 per nm² at 2.47 Å, Sn–P 6.5 per nm² at 2.56–2.64 Å", "structure": {"cell_A": [[3.18, 3.229, 0.0], [-6.36, 3.229, 0.0], [0.0, 0.0, 38.4]], "symbols": "Mo P Mo P Mo P Mo P Mo P Mo P Mo P Mo P Mo P Mo P Mo P Mo P Mo P Mo P Mo P Au Sn Au Sn Au Sn Au Sn Au Sn Au Sn Au Sn Au Sn", "substrate_atoms": 30, "positions_from_the_learned_potential_A": [[-3.18, 6.46, 7.03], [-1.59, 4.84, 7.73], [-3.18, 4.84, 9.64], [-1.59, 3.23, 10.56], [-3.18, 6.46, 12.43], [-1.59, 4.84, 13.36], [-3.18, 4.84, 15.21], [-1.59, 3.23, 16.13], [-3.18, 3.23, 17.94], [-1.58, 4.83, 18.96], [-0.0, 3.23, 7.03], [-4.77, 4.84, 7.73], [-0.0, 1.61, 9.64], [-4.77, 3.23, 10.56], [0.0, 3.23, 12.43], [1.59, 1.61, 13.36], [0.0, 1.61, 15.21], [-4.77, 3.23, 16.13], [-3.18, 6.46, 17.93], [-4.77, 4.84, 19.01], [-3.18, 3.23, 7.03], [-1.59, 1.61, 7.73], [-0.0, 4.84, 9.64], [1.59, 3.23, 10.56], [-3.18, 3.23, 12.43], [-1.59, 1.61, 13.36], [0.0, 4.84, 15.21], [1.59, 3.23, 16.14], [-0.0, 3.22, 17.94], [-1.6, 1.61, 18.97], [-2.4, 2.48, 31.37], [-0.66, 0.66, 30.66], [-4.27, 4.34, 30.45], [-1.45, 4.73, 30.21], [0.5, 2.75, 28.85], [-4.07, 4.13, 27.57], [-1.23, 4.49, 27.46], [-1.52, 1.57, 27.25], [-2.89, 6.16, 25.93], [-1.06, 4.28, 24.62], [-1.4, 1.41, 24.47], [1.5, 1.71, 24.25], [-2.98, 3.03, 22.83], [-1.21, 1.22, 21.56], [1.52, 1.71, 21.5], [-1.98, 5.25, 21.46]], "relaxed_positions_A": [[-3.18, 6.46, 7.03], [-1.59, 4.84, 7.73], [-3.18, 4.84, 9.64], [-1.59, 3.23, 10.56], [-3.18, 6.46, 12.43], [-1.59, 4.84, 13.36], [-3.18, 4.84, 15.22], [-1.59, 3.22, 16.15], [-3.18, 3.23, 17.97], [-1.58, 4.84, 18.99], [-0.0, 3.23, 7.03], [-4.77, 4.84, 7.73], [-0.0, 1.61, 9.64], [-4.77, 3.23, 10.56], [0.0, 3.23, 12.43], [1.59, 1.61, 13.36], [0.0, 1.61, 15.22], [-4.77, 3.23, 16.15], [-3.18, 6.46, 17.97], [-4.77, 4.84, 19.08], [-3.18, 3.23, 7.03], [-1.59, 1.61, 7.73], [-0.0, 4.84, 9.64], [1.59, 3.23, 10.56], [-3.18, 3.23, 12.43], [-1.59, 1.61, 13.36], [0.0, 4.84, 15.22], [1.59, 3.23, 16.15], [0.0, 3.22, 17.97], [-1.59, 1.6, 19.02], [-2.41, 2.5, 31.44], [-0.67, 0.68, 30.72], [-4.28, 4.36, 30.52], [-1.46, 4.75, 30.27], [0.48, 2.77, 28.91], [-4.09, 4.15, 27.64], [-1.24, 4.51, 27.52], [-1.53, 1.59, 27.31], [-2.91, 6.18, 25.99], [-1.08, 4.31, 24.68], [-1.41, 1.42, 24.53], [1.49, 1.71, 24.31], [-2.99, 3.05, 22.86], [-1.23, 1.23, 21.61], [1.51, 1.7, 21.55], [-1.98, 5.25, 21.49]], "largest_force_eV_per_A": 0.011}, "notes_on_the_results": {"warnings": ["Alone, the slab of AuSn has rearranged, moving an atom of Au by 1.4 Å. Its bare levels are that slab's, and the work is measured against it."]}, "run_times": ["structure search with the learned potential PET-MAD and D3 (46 atoms): 76 s on 16 vCPUs (AMD EPYC).", "r²SCAN+rVV10 relaxation of a slab in our DFT code, 5 runs (16 to 46 atoms): 34 to 173 s each on 16 vCPUs (Intel Xeon).", "r²SCAN+rVV10 single point of a slab in our DFT code, 5 runs (16 to 46 atoms): 43 to 147 s each on 16 vCPUs (AMD EPYC, Intel Xeon)."]}